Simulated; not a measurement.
{"material": "MoSTe on WSTe", "family": "stacked monolayers of transition-metal dichalcogenides", "design": {"first": "WSTe", "second": "MoSTe"}, "what": "The band offsets of one monolayer on another. The barrier for an electron is the second sheet's conduction edge less the first's, and for a hole the first's valence edge less the second's. Where a sheet's two faces are of different elements, the one named last faces the other sheet. A polar sheet's free structure may be given either way up. No sheet's stability was tested. Structures are Cartesian, in Å.", "method": "Each free sheet is relaxed in r²SCAN+rVV10 within its structure type, after a rough relaxation in PBEsol. Its band edges against the vacuum are HSE06's, with r²SCAN's shift by spin–orbit coupling. A slightly strained common cell, relaxed in r²SCAN+rVV10, adds the dipole that joining makes. It stands for a twisted or incommensurate stack, on which the spacing and binding depend. The sheets' mixing of states and screening of each other are left out, as are excitons, and an alloy is one ordered cell. All is in VASP, without spin polarisation.", "check_against_measurements": {"summary": "Five measured barriers for electrons, all between dichalcogenides of Mo, W or Pt, were missed by 0.07 eV on average, and the difference between two that share a sheet by 0.13 eV, against 0.29 for predicting no change. Three are differences of excitons' energies that neglect their binding, so are probably too small (Baranowski 2017, Catanzaro 2023, Zhao 2024), one is converted from a valence offset (Li 2021, with Goryca 2019's gaps), and the only one from tunnelling spectra was missed by 0.26 eV (Zhang 2025). No polar sheet, no sheet of Zr, Hf or Pd, and no gap or binding energy was checked.", "properties": {"barrier for electrons": {"bar": "missed, with only five measured junctions and four independent changes, where it asks for six of each (their error in a change was 0.13 eV, against 0.29 for predicting none)", "least_change_taken_as_resolved": "0.3 eV"}}, "failed": {"barrier for holes": "an error in a change of 1.12 eV, against a bar of 0.35 and 1.07 for predicting no change, mostly through three doubtful measurements among nine"}}, "caution": "Some of these results are doubtful; see the notes after them.", "first": {"name": "WSTe", "formula": "WTeS", "structure_type": "trigonal prisms, like MoS₂", "edges_against_the_facing_vacuum_eV": {"r2SCAN": {"valence": -4.419, "conduction": -3.064}, "HSE06": {"valence": -4.64, "conduction": -2.903}, "HSE06_with_spin_orbit_shift": {"valence": -4.597, "conduction": -2.948}}, "edges_in_this_cell's_zone": ["0.06 Å⁻¹ from Γ", "K"], "gap_eV": 1.649, "least_direct_gap_eV": 1.746, "vacuum_rise_from_far_to_facing_side_eV": -1.481, "before_relaxing": {"symbols": ["S", "W", "Te"], "cell": [[3.1702, 0.0, 0.0], [-1.5851, 2.745474, 0.0], [0.0, 0.0, 17.635568]], "positions": [[0.0, 1.830316, 7.0], [0.0, 0.0, 8.583144], [0.0, 1.830316, 10.635568]]}, "relaxed": {"symbols": ["S", "W", "Te"], "cell": [[3.349885, 0.0, 0.0], [-1.674943, 2.901086, 0.0], [0.0, 0.0, 17.371237]], "positions": [[-0.0, 1.934057, 7.0], [-0.0, 0.0, 8.476005], [-0.0, 1.934057, 10.371237]]}}, "second": {"name": "MoSTe", "formula": "MoTeS", "structure_type": "trigonal prisms, like MoS₂", "edges_against_the_facing_vacuum_eV": {"r2SCAN": {"valence": -4.525, "conduction": -3.407}, "HSE06": {"valence": -4.752, "conduction": -3.243}, "HSE06_with_spin_orbit_shift": {"valence": -4.738, "conduction": -3.248}}, "edges_in_this_cell's_zone": ["0.06 Å⁻¹ from Γ", "K"], "gap_eV": 1.49, "least_direct_gap_eV": 1.747, "vacuum_rise_from_far_to_facing_side_eV": -1.564, "before_relaxing": {"symbols": ["S", "Mo", "Te"], "cell": [[3.1571, 0.0, 0.0], [-1.57855, 2.734129, 0.0], [0.0, 0.0, 17.622371]], "positions": [[-0.0, 1.822753, 7.0], [0.0, 0.0, 8.576602], [-0.0, 1.822753, 10.622371]]}, "relaxed": {"symbols": ["S", "Mo", "Te"], "cell": [[3.353592, 0.0, 0.0], [-1.676796, 2.904296, 0.0], [0.0, 0.0, 17.358721]], "positions": [[-0.0, 1.936197, 7.0], [-0.0, 0.0, 8.468787], [-0.0, 1.936197, 10.358721]]}}, "alignment": "type II, with electrons in MoSTe and holes in WSTe, 1.36 eV apart", "barriers_from_first_into_second_eV": {"electron": -0.292, "hole": 0.132}, "stack": {"principal_strains": [[0.0006, 0.0006], [-0.0006, -0.0006]], "spacing_A": 3.957, "rigid_binding_meV_per_A2": 18.14, "rise_of_second_sheet_by_the_dipole_eV": 0.009, "before_relaxing": {"symbols": ["S", "W", "Te", "S", "W", "Te", "S", "W", "Te", "S", "W", "Te", "S", "W", "Te", "S", "W", "Te", "S", "W", "Te", "S", "Mo", "Te", "S", "Mo", "Te", "S", "Mo", "Te", "S", "Mo", "Te", "S", "Mo", "Te", "S", "Mo", "Te", "S", "Mo", "Te"], "cell": [[8.867868, 0.0, 0.0], [-4.433933, 7.679799, 0.0], [0.0, 0.0, 24.311958]], "positions": [[3.800515, 0.73141, 7.0], [5.700773, 1.097114, 8.476005], [3.800515, 0.73141, 10.371237], [3.167097, 4.022752, 7.0], [5.067354, 4.388457, 8.476005], [3.167097, 4.022752, 10.371237], [0.63342, 1.828524, 7.0], [2.533677, 2.194228, 8.476005], [0.63342, 1.828524, 10.371237], [2.533678, 7.314095, 7.0], [0.0, 0.0, 8.476005], [2.533678, 7.314095, 10.371237], [1e-06, 5.119867, 7.0], [1.900258, 5.485571, 8.476005], [1e-06, 5.119867, 10.371237], [6.334192, 2.925638, 7.0], [-0.633419, 3.291343, 8.476005], [6.334192, 2.925638, 10.371237], [-3.167095, 6.216981, 7.0], [-1.266838, 6.582685, 8.476005], [-3.167095, 6.216981, 10.371237], [2.210258, 4.924162, 17.311958], [1.576839, 6.752685, 15.843171], [2.210258, 4.924162, 13.953237], [4.743934, 2.729933, 17.311958], [4.110515, 4.558457, 15.843171], [4.743934, 2.729933, 13.953237], [7.277611, 0.535705, 17.311958], [6.644192, 2.364228, 15.843171], [7.277611, 0.535705, 13.953237], [-0.956838, 3.827048, 17.311958], [-1.590257, 5.655571, 15.843171], [-0.956838, 3.827048, 13.953237], [1.576838, 1.632819, 17.311958], [0.943419, 3.461343, 15.843171], [1.576838, 1.632819, 13.953237], [-0.323419, 7.11839, 17.311958], [3.477096, 1.267114, 15.843171], [-0.323419, 7.11839, 13.953237], [5.377354, 6.021276, 17.311958], [0.31, 0.17, 15.843171], [5.377354, 6.021276, 13.953237]]}, "relaxed": {"symbols": ["S", "W", "Te", "S", "W", "Te", "S", "W", "Te", "S", "W", "Te", "S", "W", "Te", "S", "W", "Te", "S", "W", "Te", "S", "Mo", "Te", "S", "Mo", "Te", "S", "Mo", "Te", "S", "Mo", "Te", "S", "Mo", "Te", "S", "Mo", "Te", "S", "Mo", "Te"], "cell": [[8.867868, 0.0, 0.0], [-4.433933, 7.679799, 0.0], [0.0, 0.0, 24.690277]], "positions": [[3.800603, 0.731322, 7.000493], [5.700527, 1.097046, 8.476608], [3.799517, 0.733335, 10.372895], [3.167072, 4.022744, 7.000578], [5.067963, 4.387934, 8.475781], [3.168227, 4.021982, 10.372543], [0.633311, 1.828798, 7.000303], [2.533434, 2.194551, 8.476169], [0.630729, 1.829185, 10.370578], [2.533284, 7.313896, 7.000237], [-0.000507, -9e-06, 8.474255], [2.532766, 7.311079, 10.370583], [-5e-06, 5.119951, 7.001294], [1.900278, 5.484875, 8.476062], [0.000726, 5.120307, 10.373751], [6.334363, 2.92566, 7.000558], [-0.633671, 3.291678, 8.476222], [6.335379, 2.925354, 10.373507], [-3.16672, 6.216848, 7.0], [-1.2661, 6.583248, 8.475658], [-3.16548, 6.217997, 10.367272], [2.210048, 4.92414, 17.689837], [1.576732, 6.753103, 16.220408], [2.209029, 4.925714, 14.327818], [4.743654, 2.730389, 17.69], [4.109544, 4.558142, 16.220836], [4.742908, 2.729419, 14.327151], [7.277653, 0.536147, 17.690046], [6.64405, 2.364776, 16.220549], [7.278314, 0.538517, 14.330112], [-0.956617, 3.826889, 17.690277], [-1.590134, 5.654707, 16.220713], [-0.956988, 3.82586, 14.326878], [1.577076, 1.632892, 17.689704], [0.943575, 3.461545, 16.219933], [1.580286, 1.632406, 14.33003], [-0.323536, 7.11808, 17.690046], [3.477778, 1.266709, 16.220679], [-0.323281, 7.117203, 14.327854], [5.377072, 6.02099, 17.690106], [0.310288, 0.170433, 16.221518], [5.375555, 6.020148, 14.333384]]}}, "notes_on_the_results": {"warnings": ["One barrier is too near zero for this method to settle the type of alignment."]}, "run_times": ["r²SCAN+rVV10 relaxation of a free sheet in VASP, on 10×10 k-points, 2 runs (3 atoms): 247 to 472 s each on 16 vCPUs (Intel Xeon).", "r²SCAN and HSE06 bands of a free sheet in VASP, on 18×18 k-points, 2 runs (3 atoms): 262 to 421 s each on 16 vCPUs (AMD EPYC, Intel Xeon).", "r²SCAN bands of a free sheet with spin–orbit coupling in VASP, on 36×36 k-points, 2 runs (3 atoms): 406 to 470 s each on 16 vCPUs (Intel Xeon).", "r²SCAN+rVV10 search for the stack's spacing in VASP, on 3×3 k-points (42 atoms): 2,262 s on 16 vCPUs (AMD EPYC).", "r²SCAN+rVV10 relaxation of the stack in VASP, on 3×3 k-points (42 atoms): 1,544 s on 16 vCPUs (AMD EPYC).", "r²SCAN+rVV10 energy and dipole of the stack in VASP, on 3×3 k-points (42 atoms): 724 s on 16 vCPUs (AMD EPYC).", "r²SCAN+rVV10 energy and dipole of the stack's lower sheet in VASP, on 3×3 k-points (21 atoms): 480 s on 16 vCPUs (AMD EPYC).", "r²SCAN+rVV10 energy and dipole of the stack's upper sheet in VASP, on 3×3 k-points (21 atoms): 463 s on 16 vCPUs (AMD EPYC)."]}